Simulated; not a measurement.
{"step": "Ni(CH2CHCH2)2* → Ni(CH2CHCH2)(CH2CHCH)* + H*", "covered_by": "Cl*, 6 in the cell, or 5.7 a nm²", "face": "δ-Ni₂Si(100)", "about": "Part of a network of reactions for the thermal atomic layer deposition of Ni2Si on itself. The slab was cut from the crystal at rev-vdW-DF2's lattice (a = 5.016, b = 3.715, c = 7.040 Å), and is 6.9 Å thick, with its lowest 44% of atoms held and Ni outermost. In rev-vdW-DF2 it had the lowest surface energy, by only 1 to 3%, of 57 endings of 9 low-index faces that aren't polar, each in its smallest cell, at chemical potentials midway between those of the film's equilibria with its two neighbouring solids. In rev-vdW-DF2's tests of this slab with Cl, CO and an adatom, a finer k-mesh than the energies' moved an energy of adsorption by up to 0.007 eV (0.5%), a wider cell (where the site was the same) by 0.009 eV (0.7%), and more held layers by 0.07 eV (5.0%), where the percentages are of those energies' mean size. The film is taken to be this form of the crystal, though it may grow in another, or be amorphous.", "method": "Plane-wave PAW DFT in our DFT code. rev-vdW-DF2 made the structures and vibrations, from starts that learned potentials proposed, and r²SCAN+rVV10, optB88-vdW and RPBE are single points on those structures. optB88-vdW is close kin to rev-vdW-DF2, so their agreement shows little. RPBE has no dispersion, so it binds large fragments too weakly, to the slab and to each other. A star marks what is adsorbed. Energies are electronic, with no zero-point energy unless they say so. PET-MAD ran with D3 dispersion. The slab is Ni48Si24, with its lowest 32 atoms held, in a cell of 1.05 nm² by 25 Å, with a dipole correction. Its k-mesh is 2×2 shifted for structures and 3×3 for energies, which are extrapolated from a Gaussian smearing of 0.2 eV. Each energy had a search for lower electronic states. rev-vdW-DF2's also tested for a magnet, and the other methods have spin only where it found one. In a bond or a structure the slab's atoms are marked (s) and the layer's (l), and z is from the slab's highest atom under the layer alone. Atoms count as bonded within 1.22 times the sum of their covalent radii plus 0.1 Å, and hollows of different stacking aren't told apart. Wavenumbers are with the slab held still, so by the reduced mass the stretch of a bond to one of its atoms is too low, by up to about half where that atom is much the lighter. The layer is held still too, so the stretch of a heavy atom's bond to one of its light atoms can be several times too low. The layer's copies are spectators, and whatever the equation names is added to them. Every structure has that same count, which stay whole on the slab but are arranged anew, and its energy is taken against the layer alone, as its own search arranged it, which needn't be the lowest way. What is added can squeeze the spectators into the rest of a small cell, which can cost more than on a wide face at this coverage. Only a metal atom that is added, bare or in a complex, may bond to spectators, and not if one of its ligands is their like. Any other bond to one counts as another species, and so as another step. Whether such a layer would form, or last at a process's temperature, isn't tested here. Each reactant and product is at its lowest found, in a cell of its own with the whole layer. But Ni(CH2CHCH2)2* was sought by landing the free molecule, so a lower form may lie behind a barrier. A path may pass through such a form, and the values still count from the given one.", "the_layer_alone_in_rev-vdW-DF2": {"copies_by_their_bonds": {"Cl to 2 Ni": 4, "Cl to 1 Ni and 1 Si": 2}}, "search": "The learned potential PET-MAD began 18 scans and 40 guesses with the bonds half made, tried tops in 64 further arrangements of the spectators, and refined the lowest. DFT tried 2 of its lowest paths, and a lower one may exist. Moves between sites, of the spectators too, are taken to be faster than the step.", "known_errors": ["Against 15 barriers of small molecules on Ru, Rh, Ir and NiAl, derived from measurements (three are those of functionals that match molecular beams, one of them RPBE), the mean absolute error was 0.41 eV (46% of the mean size) in rev-vdW-DF2, 0.50 (55%) in r²SCAN+rVV10, 0.35 (39%) in optB88-vdW and 0.16 (18%) in RPBE. On average rev-vdW-DF2 put the 7 from the gas 0.56 eV (77%) too low, the 5 splittings on the surface 0.29 eV (31%) too low and the 3 recombinations 0.28 eV (22%) too high. In rev-vdW-DF2, 29 differences between them of over 0.2 eV (0.87 on average) were 58% off, and 86% had the right sign. So rev-vdW-DF2 missed our pass mark (0.2 eV and 25%, with differences under 50% off and 85% right in sign). RPBE met it. Trends between faces are barely tested. No measured case had a halogen, a precursor or a large ligand, or was on Mo or a silicide.", "In all 26 whole reactions that were checked against tabulated enthalpies (of metal halides, carbonyls and RuO₄), all four methods put the way from the gaseous precursor to the film too far uphill, by a mean 1.6 to 1.9 eV a molecule (47% to 57% of the mean size). Their spread doesn't show this error, and how it's shared among the steps is unknown.", "That check is of clean faces. Among spectators only two values were checked, water's binding among O on Ru and CO's barrier to burning among O on Rh (with 0.44 of a layer, against the measured 0.5), and the mean absolute error was 0.18 eV (20% of the mean size) in rev-vdW-DF2, 0.33 (37%) in r²SCAN+rVV10, 0.18 (21%) in optB88-vdW and 0.27 (30%) in RPBE. These are too few for a pass.", "A lower arrangement may exist. A fragment that is no step's reactant has seldom had such a start.", "Of 161 random states and tops on covered faces, a search twice as long from another seed found one lower by over 0.1 eV for 29 (18%), by 1.12 eV at most, and only a higher one for 25. It found one for 1 of the 2 that had none.", "In 14 random cases with no spin in the narrower cells, VASP's r²SCAN+rVV10 gave the saddles' heights over their two ends within 0.008 eV of this program's on average (1.0% of their mean size), and 0.04 eV at worst."], "outcome": "The top is a saddle that was converged on DFT's forces, with a negative curvature along its mode. DFT relaxations from its two sides gave the structures before and after it. Those could stop at 0.05 eV/Å, so either may be a shelf and no true minimum.", "top_above_the_reactants_eV": {"covered": {"rev-vdW-DF2": 1.05, "r²SCAN+rVV10": 1.06, "optB88-vdW": 1.12, "RPBE": 1.19, "range": "0.14 eV, 13% of their mean size (0.07 eV without RPBE)"}, "clean": {"rev-vdW-DF2": 0.75, "r²SCAN+rVV10": 0.75, "optB88-vdW": 0.83, "RPBE": 0.82}}, "top_above_the_free_molecule_eV": {"covered": {"rev-vdW-DF2": -0.62, "r²SCAN+rVV10": -0.96, "optB88-vdW": -0.59, "RPBE": 1.78, "range": "2.74 eV, 277% of their mean size (0.37 eV without RPBE)", "signs": "differ, but only by RPBE's"}, "clean": {"rev-vdW-DF2": -2.29, "r²SCAN+rVV10": -2.61, "optB88-vdW": -2.1, "RPBE": -0.55}}, "rise_of_the_top_from_the_clean_face_eV": {"rev-vdW-DF2": 1.67, "r²SCAN+rVV10": 1.65, "optB88-vdW": 1.51, "RPBE": 2.33, "range": "0.82 eV, 46% of their mean size (0.16 eV without RPBE)", "signs": "agree"}, "entrance": "PET-MAD pressed the molecule through the layer onto the slab and lifted it off in several ways, and DFT relaxed only the highest point of the lowest one or two, with the height of its centre held and springs that keep its bonds from stretching far, which can raise it. A point whose layer then moved by over 0.8 Å is passed over, so the easiest way in may be lower. It lay 3.6 Å from the slab, and at -0.53 eV against the free molecule in rev-vdW-DF2. So no clear barrier over the gas was seen, but the potential may hide one further in. The layer moved by up to 0.3 Å in that relaxation, so a point further in may lie higher.", "rates": {"about": "By transition-state theory, at kT/h over the highest in free energy of the top and the two sides, with no tunnelling, diffusion or count of equivalent paths. Where two fragments meet, a constant is per site, and is to be multiplied by both coverages. The adsorbate's atoms vibrate harmonically on a rigid slab, with imaginary modes and those under 50 cm⁻¹ raised to that, which understates the entropy of what is loosely bound. They leave out the layer's own vibrations and the entropy of its arrangements. The products apart have no energy here, so no rise to them is counted.", "°C": [200, 300, 400], "forward": {"rev-vdW-DF2_zero_point_change_to_the_top_eV": -0.15, "rev-vdW-DF2_prefactor_over_the_top_at_300_°C_per_s": "6.5e+12", "log10_rate_constant_per_s": {"rev-vdW-DF2": [3.2, 4.9, 6.1], "r²SCAN+rVV10": [3.1, 4.9, 6.1], "optB88-vdW": [2.5, 4.3, 5.7], "RPBE": [1.7, 3.7, 5.1], "range": [1.5, 1.2, 1.0], "range_without_RPBE": [0.7, 0.6, 0.4]}}, "from_the_gas": {"about": "Of an ideal gas that is trapped at every collision, and then either leaves or takes this step, on 15 sites a nm². It assumes a free way to where the path begins, which may be a ready hole in the layer, so the real chance may be orders of magnitude lower.", "collisions_per_site_and_s_at_10_Pa": [6800.0, 6200.0, 5700.0], "log10_chance_per_collision_if_the_way_in_is_free": {"rev-vdW-DF2": [0.0, -0.2, -0.7], "r²SCAN+rVV10": [0.0, 0.0, 0.0], "optB88-vdW": [0.0, -0.4, -1.0], "RPBE": [-24.3, -21.0, -18.7], "range": [24.3, 21.0, 18.7], "range_without_RPBE": [0.0, 0.4, 1.0]}}}, "in_rev-vdW-DF2": {"apart": {"Ni(CH2CHCH2)2*": "Ni to 2 Ni and 1 Si; C to 2 Ni; C to 1 Ni; C to 1 Ni and 1 Si; Ni to a spectator's Cl", "H*": "H to 2 Ni"}, "along_the_path": {"before": {"eV_against_the_top_on_the_structures_mesh": -1.08, "parting_C7–H9_Å": 1.12, "bonded": "Ni to 2 Ni and 1 Si; C to 2 Ni; C to 1 Ni; C to 1 Ni and 1 Si; Ni to a spectator's Cl"}, "top": {"eV_against_the_top_on_the_structures_mesh": 0.0, "parting_C7–H9_Å": 2.42, "bonded": "Ni to 2 Ni and 1 Si; C to 2 Ni; H to 1 Ni and 1 Si; C to 1 Ni; C to 1 Ni and 1 Si; Ni to a spectator's Cl"}, "after": {"eV_against_the_top_on_the_structures_mesh": -0.03, "parting_C7–H9_Å": 2.57, "bonded": "Ni to 2 Ni and 1 Si; C to 2 Ni; H to 2 Ni; C to 1 Ni; C to 1 Ni and 1 Si; Ni to a spectator's Cl"}}, "at_the_top": {"bonds_to_the_slab_Å": {"Ni1–Si(s)": [2.42], "Ni1–Ni(s)": [2.5, 2.56], "C7–Ni(s)": [1.94, 1.96], "H9–Ni(s)": [1.51], "H9–Si(s)": [1.87], "C13–Ni(s)": [2.13], "C15–Ni(s)": [2.09], "C15–Si(s)": [2.25]}, "own_bonds_Å": {"Ni1–C2": 2.01, "Ni1–C5": 2.14, "C2–C5": 1.4, "C5–C7": 1.45, "Ni1–C10": 1.99, "C10–C13": 1.42, "C13–C15": 1.46}, "bader_charge_e": -0.25, "bader_charges_e": {"Ni1": 0.41, "C2": -0.1, "C5": -0.08, "C7": -0.27, "C10": -0.11, "C13": -0.1, "C15": -0.31}, "work_function_eV": {"the_layer_alone": 5.86, "with_it": 4.81}, "wavenumbers_cm-1": "311i 106 109 130 140 163 170 188 212 294 302 345 414 421 430 474 497 552 595 698 708 770 772 880 895 917 929 951 980 1014 1018 1054 1178 1212 1220 1225 1343 1370 1390 1449 1463 1772 2947 2963 2989 3009 3042 3049 3053 3098 3154", "to_the_nearest_spectators_Å": ["Ni1–Cl(l) 2.28", "H8–Cl(l) 2.42", "H3–Cl(l) 2.50"], "structure_Å": "Ni1 0.00 0.00 1.53; C2 1.73 0.36 2.48; H3 2.30 0.99 1.79; H4 1.52 0.80 3.46; C5 1.70 -1.03 2.33; H6 1.44 -1.62 3.22; C7 2.27 -1.80 1.24; H8 2.90 -2.61 1.62; H9 4.12 -0.91 -0.04; C10 -1.16 -0.92 2.86; H11 -0.91 -0.36 3.77; H12 -0.95 -2.00 2.89; C13 -2.25 -0.48 2.08; H14 -2.68 0.51 2.30; C15 -3.08 -1.40 1.32; H16 -2.83 -2.46 1.49; H17 -4.15 -1.19 1.40; Si(s) 0.35 -0.52 -0.80; Ni(s) -0.16 1.67 -0.39; Ni(s) -1.95 -0.26 -0.02; Ni(s) 2.68 -1.00 -0.48; Ni(s) 0.99 -2.64 0.01; Si(s) 4.17 0.81 -0.77; Si(s) -3.33 -1.82 -0.88; Cl(l) -0.54 2.21 1.76; Cl(l) 4.94 -3.90 1.44; Cl(l) 4.77 1.20 1.51"}}, "notes": ["Ni(CH2CHCH2)2* is bound differently on the clean face (Ni to 3 Ni and 2 Si; C to 1 Ni (×4); C to 2 Ni; H to 1 Ni), so the two faces' values are of unlike states.", "The two faces' tops are bound in unlike ways, so their difference includes a change of path.", "In RPBE the reactant lies above the free molecule at this structure, so barriers and rates from that state mean little there."], "run_times": ["a search for a fragment's layers with the learned potential PET-MAD (86 atoms): 2,637 s on 16 vCPUs (AMD EPYC).", "anneals by molecular dynamics, and relaxations with a learned potential, and not DFT (78 atoms): 63 s on one shared H100.", "relaxations with a learned potential, and not DFT (78 atoms): 1 s on one shared H100.", "rev-vdW-DF2 relaxation of a slab in our DFT code, 5 runs (78 atoms): 54 to 209 s each on 16 vCPUs (AMD EPYC, Intel Xeon).", "rev-vdW-DF2 single point on a slab in our DFT code, with a search for lower electronic states, 4 runs (78 to 95 atoms): 24 to 677 s each on 16 vCPUs (AMD EPYC, Intel Xeon).", "a search for a fragment's poses with the learned potential PET-MAD (89 atoms): 1,311 s on 16 vCPUs (AMD EPYC).", "a search for a step's saddles with the learned potential PET-MAD, 2 runs (89 to 95 atoms): 1,072 to 1,532 s each on 16 vCPUs (AMD EPYC).", "a search for a fragment's poses among spectators with the learned potential PET-MAD (95 atoms): 1,288 s on 16 vCPUs (Intel Xeon).", "rev-vdW-DF2 search for a saddle and its ends in our DFT code, with the learned potential PET-MAD choosing the steps (95 atoms): 1,023 s on 16 vCPUs (Intel Xeon).", "r²SCAN+rVV10 single point on a slab in our DFT code, with a search for lower electronic states, 2 runs (78 to 95 atoms): 133 to 192 s each on 16 vCPUs (AMD EPYC, Intel Xeon).", "optB88-vdW single point on a slab in our DFT code, with a search for lower electronic states, 2 runs (78 to 95 atoms): 68 to 100 s each on 16 vCPUs (AMD EPYC, Intel Xeon).", "RPBE single point on a slab in our DFT code, with a search for lower electronic states, 2 runs (78 to 95 atoms): 35 to 40 s each on 16 vCPUs (AMD EPYC).", "rev-vdW-DF2 force constants of an adsorbate by finite differences in our DFT code, 3 runs (95 atoms): 434 to 1,235 s each on 16 vCPUs (AMD EPYC, Intel Xeon)."]}